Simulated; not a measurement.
{"formula": "Np2O2Se", "space_group": "P-3m1", "property": "magnetic ground state among collinear orders", "method": {"name": "r²SCAN", "program": "dft", "known_error": "On compounds of Ce, Yb and the actinides in our tests, it told rightly whether a magnet has a net moment or is an antiferromagnet in 29 of 41, and gave moments to 30 of 43 that have no magnetic order."}, "notes": ["The moments are spins alone, and a site's is that within a sphere whose radius is about 0.4 of its atom's shortest bond.", "The values with spin–orbit coupling rest on a further run, with no atom moved and the spins started along c. All the others leave it out. A small change in an actinide's spin doesn't show that the coupling matters little.", "A partly filled 5f shell has several states in r²SCAN, and a calculation can end in one that is up to 0.1 eV per atom above the lowest, with another gap and another ranking of the magnetic orders.", "The moments on neptunium are the spins alone, without the orbital moment, which opposes the spin and is usually as large or larger. The real moments on neptunium, and their order, may be quite different, or they may vanish.", "r²SCAN puts the filled 5f levels of neptunium too high and the empty ones too low, so the real gap may be much wider than r²SCAN's, as it was by 1.5 to 2 eV in our tests of three dioxides.", "With spin–orbit coupling a gap in r²SCAN is usually too narrow, so it needn't be nearer the real one than the gap without."], "caution": "Some of these results are doubtful; see the notes after them.", "values": {"magnetic_order": "antiferromagnetic", "kind_of_order_is_decided_in_this_method": false, "net_moment_μB_per_formula_unit": 0.0, "site_moments_μB": {"Np": [3.3, -3.3]}, "with_spin_orbit": {"sizes_of_spin_moments_μB": {"Np": 3.15}}, "without_it_on_the_same_k_points": {"sizes_of_spin_moments_μB": {"Np": 3.3}}, "list_of_orders_from_another_structure_or_filling": [{"order": "the ground state's order (spins opposed in 1/3 of the Np–Np pairs at 3.76 Å, 1/3 at 4.64 Å and all at 6.12 Å)", "energy_meV_per_magnetic_atom": -231}, {"order": "spins opposed in 1/3 of the Np–Np pairs at 3.76 Å, 2/3 at 4.64 Å and none at 6.12 Å", "energy_meV_per_magnetic_atom": -224}, {"order": "spins opposed in 2/3 of the Np–Np pairs at 3.76 Å, 2/3 at 4.64 Å and none at 6.12 Å", "energy_meV_per_magnetic_atom": -222}, {"order": "spins opposed in all of the Np–Np pairs at 3.76 Å, none at 4.64 Å and none at 6.12 Å", "energy_meV_per_magnetic_atom": -143}, {"order": "parallel spins", "energy_meV_per_magnetic_atom": 0}]}, "structure": {"cell": {"a": 3.962, "c": 7.075}, "sites": [["Np", "2d", "1/3", "2/3", 0.2875], ["O", "2d", "1/3", "2/3", 0.6236], ["Se", "1a", 0, 0, 0]], "relaxed_in": "r²SCAN", "starting_structure": "a calculated one from the Alexandria database"}, "ground_state": {"method": "r²SCAN", "program": "dft", "energy_above_hull_meV_per_atom": 0}, "notes_on_the_results": {"notes": ["By their coarse meshes of k-points, the list's energies can be several meV off.", "The runs in the list of orders had another structure, spin state or filling of the orbitals than the ground state, so their energies don't measure the coupling of its spins.", "Spins are opposed in 1/3 of the Np–Np pairs at 3.78 Å and in 2/3 at 3.96 Å. The spins form (012) layers 1.3 Å apart, two up and two down. The pairs that Se bridges at over 140° are Np–Se–Np at 6.12 Å (180°), all opposed.", "This is the lowest state found from eight collinear starts. The list's distances and energies, per Np, are from rougher runs with fewer k-points, on the structure relaxed from parallel spins. With the two compared states relaxed and with the full k-points, this state lies 238 meV per Np below parallel spins. The list leaves out further states, from −130 up. In the list, the state at −143 is a metal.", "In its magnetic order, a distortion strains the crystal by up to 0.4% and shifts atoms by up to 0.02 Å, which is averaged out in the structure that is given. Before that averaging, Np has 4 O (2 at 2.36, 1 at 2.38 and 1 at 2.40 Å).", "Its orders lie further apart than couplings of spins could put them, mostly by their fillings of the 5f orbitals, so the order is in doubt."]}}